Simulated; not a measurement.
{"formula": "Rb2Re3S6", "space_group": "C2/c", "property": "refractive index and optical absorption", "method": {"name": "r²SCAN by independent particles, moved to HSE06's gap, without excitons, local fields, phonons or spin–orbit coupling", "program": "dft", "known_error": "In our tests on 54 crystals with direct gaps over 1.2 eV, it missed the refractive index measured below the gap by 3% on average, while Abbe numbers were about a quarter too high, and absorption near the edge was often only half the measured."}, "notes": ["If p, d or f levels of Re form a band edge, spin–orbit coupling mixes them, which can brighten a weak or forbidden transition, though not one that parity forbids, and can shrink the spread between polarisations.", "The onsets share the error of HSE06's gap. In our tests on 150 semiconductors to which it gave 1 to 4 eV, HSE06 missed the measured gap by 0.3 eV on average, and was up to about 1 eV too narrow in ionic ones.", "Coordinates of k are in the reciprocal axes of the conventional cell.", "The remaining notes are on the crystal's structure and ground state.", "The gap in r²SCAN is typically 20 to 30% too narrow, by our tests."], "caution": "Some of these results are doubtful; see the notes after them.", "structure": {"cell": {"a": 17.035, "b": 9.877, "c": 12.045, "beta": 91.45}, "sites": [["Rb", "4e", 0, 0.1264, 0.25], ["Rb", "4e", 0, 0.7183, 0.25], ["Rb", "8f", 0.1132, 0.2441, 0.0181], ["Re", "8f", 0.1578, 0.3453, 0.4786], ["Re", "8f", 0.2099, 0.1108, 0.4122], ["Re", "8f", 0.2096, 0.1693, 0.6253], ["S", "8f", 0.0318, 0.4664, 0.4296], ["S", "8f", 0.0892, 0.1339, 0.5159], ["S", "8f", 0.1516, 0.0711, 0.7943], ["S", "8f", 0.1663, 0.2868, 0.2854], ["S", "8f", 0.1657, 0.3946, 0.6734], ["S", "8f", 0.2394, 0.4608, 0.9436]], "relaxed_in": "r²SCAN", "starting_structure": "a calculated one from the Materials Project"}, "values": {"refractive_index_at_long_wavelengths": 2.74, "electronic_permittivity": 7.53, "refractive_index_at_589_nm": 3.06, "refractive_index_at_589_nm_by_polarisation": {"at 10° from a": 2.98, "along b": 3.05, "at 12° from c": 3.14}, "birefringence_at_long_wavelengths": 0.072, "birefringence_at_589_nm": 0.158, "abbe_number": null, "onset_of_direct_absorption_at_1_per_μm_eV": 2.45, "onset_above_band_gap_eV": 0.23, "onset_of_direct_absorption_at_10_per_μm_eV": 2.76, "direct_absorption_at_589_nm_per_μm": 0, "efficiency_of_an_ideal_solar_cell_0.5_μm_thick_by_direct_absorption_percent": 13.8}, "ground_state": {"method": "r²SCAN", "program": "dft", "energy_above_hull_meV_per_atom": 0, "magnetic_order": "none"}, "notes_on_the_results": {"notes": ["Every transition is moved up by 0.59 eV, which makes the least direct gap 2.22 eV, as in HSE06. That is also its band gap.", "The transition across r²SCAN's least direct gap, at the zone-boundary point k = (1, 0, 0), is weak: its Kane energy 2|p|²/m is 0.23 eV, as a mean over polarisations. The first transition at that point whose mean Kane energy is 1 eV or more lies 1.06 eV higher.", "Some polarisation reaches 1 per μm at 2.26 eV, and at 2.61 eV all of them do, a spread of 0.34 eV. The first polarisation lies at 35° from c and the last along b, 90° apart.", "Up to 9 eV, the mean ε₂, smoothed by 0.1 eV, has peaks of 10 at 4.0 eV, 8.6 at 5.1 eV, 8.3 at 6.9 eV and 5.2 at 8.7 eV.", "The mean index rises by 0.4157 from 656 to 486 nm, for an Abbe number of 5.0, which doesn't count, since the crystal absorbs at or near those wavelengths.", "Sunlight (AM1.5G) offers 10.2 mA/cm² above the band gap of 2.22 eV, of which a film 500 nm thick on a mirror, with no reflection at its front, absorbs 7.8. With only the radiative loss of a perfect absorber with that gap, a film's efficiency would be 13.8%.", "Spin–orbit coupling, which is left out, narrows the least direct gap by 0.06 eV, and may move the onsets by as much."]}, "run_times": {"this_property": ["HSE06 single point with band energies (44 atoms, 9 k-points, bands at 5 k-points): 31 s on 32 vCPUs (AMD EPYC).", "r²SCAN single point with independent-particle optics (44 atoms, 18 k-points, 445 bands, k·p interpolation between the k-points): 4.0 min on 16 vCPUs (Intel Xeon).", "r²SCAN single point with independent-particle optics (44 atoms, 18 k-points, 1 k-point for the optics, 133 empty bands): 34 s on 16 vCPUs (AMD EPYC).", "Together these used 90 vCPU-minutes."]}}